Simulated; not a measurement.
{"formula": "VMoRh", "space_group": "P4/nmm", "property": "electric field gradients and quadrupole couplings", "method": {"name": "r²SCAN", "program": "dft", "known_error": "In our tests on 74 crystals, 83 quadrupole couplings of various elements lay typically 10% from the measured ones, and within 25% four times in five, though small ones can be far off."}, "notes": ["The gradients are for atoms at rest. Vzz is the tensor's principal value of largest size. A coupling is the size of eQVzz/h, for the isotope's tabulated quadrupole moment Q (Stone, IAEA, INDC(NDS)-0833, 2021)."], "caution": "Some of these results are doubtful; see the notes after them.", "values": {"sites": {"V": {"Vzz_1e21_V_per_m2": 0.57, "asymmetry": 0.0, "Vzz_axis": "along c", "isotope": "51V", "quadrupole_coupling_size_MHz": 0.721, "highest_NQR_line_MHz": 0.154}, "Mo": {"Vzz_1e21_V_per_m2": 2.64, "asymmetry": 0.0, "isotope": "95Mo", "quadrupole_coupling_size_MHz": 1.41, "highest_NQR_line_MHz": 0.422}, "Rh": {"Vzz_1e21_V_per_m2": -8.89, "asymmetry": 0.0}}}, "structure": {"origin_choice": 2, "cell": {"a": 3.079, "c": 9.078}, "sites": [["V", "2c", 0.25, 0.25, 0.2376], ["Mo", "2c", 0.25, 0.25, 0.5833], ["Rh", "2c", 0.25, 0.25, 0.8956]], "relaxed_in": "r²SCAN", "starting_structure": "a calculated one from the Alexandria database"}, "ground_state": {"method": "r²SCAN", "program": "dft", "energy_above_hull_meV_per_atom": 48, "magnetic_order": "none"}, "notes_on_the_results": {"notes": ["By Löwdin's projections, V's d orbitals hold 3.83 electrons, and dxy + dx²−y² − (dxz + dyz)/2 − dz² is 0.00, with z along the axis of Vzz. These counts move charge from anions to cations, so they compare only between sites with like neighbours, and to about 0.03 electron. A positive imbalance makes Vzz more positive, but uneven p orbitals, which aren't counted, often outweigh it.", "At Mo and Rh, a coarser mesh of k-points may change the gradient by up to a quarter, or by 0.04 × 10²¹ V/m² where it is small."]}, "run_times": {"this_property": ["r²SCAN single point with electric field gradients (6 atoms, 4,732 k-points): 9 s on 16 vCPUs (AMD EPYC).", "r²SCAN single point with electric field gradients (6 atoms, 2,250 k-points): 23 s on 4 vCPUs (AMD EPYC).", "r²SCAN single point (6 atoms, 1,014 k-points): 15 s on 4 vCPUs (AMD EPYC).", "Together these used 4.9 vCPU-minutes."]}}